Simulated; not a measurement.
{"formula": "Sr2Zn5Sn3", "space_group": "Ibam", "property": "Bader charges", "method": {"name": "r²SCAN, with Bader's analysis of the density", "program": "our DFT code", "known_error": "In our tests on over 100 crystals, our DFT code's and VASP's mean charges of an element differed by 0.01 e in the median, and by about 0.3 e at most, in perchlorates, where our DFT code's match a calculation with all the electrons."}, "notes": ["Sites are numbered by element in the order of the structure's list, and are given only where an element's atoms differ by 0.05 e or more.", "A Bader charge is not an oxidation state: in a salt it's usually smaller, and in an alloy it also counts how the atoms share the space.", "Our own script averages the atoms' charges, and gives any maximum of the density on a bond between two like atoms of a non-metal or metalloid to those atoms.", "Electrons between the atoms, as in an electride, count as an atom's unless the density has a maximum there.", "The values leave out spin–orbit coupling."], "caution": "The crystal's structure or ground state is in some doubt; see the notes after the results.", "values": {"mean_charges_e": {"Sr": 1.39, "Zn": -0.16, "Sn": -0.66}, "charges_of_unlike_sites_e": {"Zn1": -0.03, "Zn2": -0.09, "Zn3": -0.3, "Sn1": -0.44, "Sn2": -0.77}, "mean_basin_volumes_Å3": {"Sr": 20.1, "Zn": 19.6, "Sn": 30.6}}, "structure": {"cell": {"a": 11.403, "b": 12.685, "c": 6.357}, "sites": [["Sr", "8j", 0.2478, 0.1234, 0], ["Zn", "4a", 0, 0, 0.25], ["Zn", "8g", 0, 0.2564, 0.25], ["Zn", "8j", 0.1319, 0.3653, 0], ["Sn", "4b", 0.5, 0, 0.25], ["Sn", "8j", 0.1347, 0.8714, 0]], "relaxed_in": "r²SCAN", "starting_structure": "a calculated one from the Alexandria database"}, "ground_state": {"method": "r²SCAN", "program": "our DFT code", "energy_above_hull_meV_per_atom": 20, "magnetic_order": "none"}, "notes_on_the_results": {"notes": ["The remaining notes are on the crystal's structure and ground state.", "Learned potentials relaxed some other structures of this formula and put them higher, and DFT didn't calculate them, so one may still be lower."]}, "run_times": {"this_property": ["Our DFT code, r²SCAN single point with Bader charges (20 atoms, 256 k-points): 33 s on 16 vCPUs (AMD EPYC)."]}}